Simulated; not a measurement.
{"what": "the S 2p, Al 2p, Zn 2p and O 1s XPS lines at a defect", "defect": "a vacancy of O", "passivant": "S", "place": "0.2 Å into the amorphous Al₂O₃ from interface 1, amorphous InGaZn₄O₇ under amorphous Al₂O₃", "stack": "amorphous Al₂O₃ on amorphous InGaZn₄O₇", "series": ["XPS lines: the passivants of one O vacancy (at O215, a vacancy of O) in a stack of amorphous Al₂O₃ on amorphous InGaZn₄O₇, by the passivant"], "model": "The clean cell has 273 atoms and is 11.0 × 11.0 Å in the plane. It repeats 14 Å of amorphous InGaZn₄O₇ and 11 Å of amorphous Al₂O₃, with no vacuum. The periodic stack has 14 Å of amorphous InGaZn₄O₇ and 11 Å of amorphous Al₂O₃, with two abrupt interfaces and no hydrogen. Both glasses were melted and quenched together, with walls to keep their cations from mixing, on the learned potential NEP89, and then annealed on the learned potential PET-MAD, while a restraint kept the layers from polarising along the normal. This one was chosen from 10 that r²SCAN relaxed, by their energies, gaps, built-in fields and odd coordinations. r²SCAN aged it by keeping whichever of 490 local disturbances lowered it, and relaxed its atoms and its period at a fixed area. The disorder of so small a cell leaves a built-in field of about 0.6 V/nm in the amorphous Al₂O₃, in r²SCAN. It is one model of many possible local structures.", "method": "XPS binding energies by ΔSCF in VASP 6.6.1, with plane waves to 420 eV and PAW potentials, in the screened hybrid HSE06, the meta-GGA r²SCAN and the GGA PBEsol, each self-consistent. A binding energy is the total energy with one core electron taken from one atom, less the ground state's, with the atoms held. The valence electrons relax about the hole. The hole is spherical and has no spin, and the other core electrons are frozen, so there are no multiplets, spin–orbit splittings, satellites or widths. The structures were relaxed beforehand in our DFT code's HSE06. The runs have the one k-point (¼, ¼, ¼). The electron leaves the cell, and the hole's periodic images are removed by this study's own solution of Komsa and Pasquarello's model, with the layers' calculated optical permittivities. That leaves a lone hole at its nearest interface, with the thick layer on each side going on for ever, and with any layer of under 8.5 Å between them as it is. No layer has free carriers. The defect has the lowest form that a search found near its site, from starts that were built by rule or proposed by learned potentials. It's named as it was built, and its bonds show what it became. Only a few of the added and near atoms have a hole. Most near ones were picked for a bond to an added atom or for the largest change of their potential in our DFT code, so they aren't typical. Each charge has the spin that a search for lower electronic states found in our DFT code, and keeps it with the hole. Of the charges that stayed at the defect, those given are up to three that HSE06 has lowest as the Fermi level crosses the upper half of the gap of amorphous InGaZn₄O₇, with the one at its top, and the neutral one of a bare O vacancy. None under −4 was tried, and those over +4 only for some impurities and added protons. The defect's own images are removed by that model too, with static permittivities, and its cell is lined up with the clean stack at the far atoms. The PAW files are Al_GW, Ga_d, In_d, O, S_GW and Zn. VASP's warning from BRMIX comes once, as a charged cell's run starts from neutral atoms' densities, and is harmless there. Where mixing didn't settle, a run went on by direct minimisation, and any error from FEXCP is that first try's.", "known_errors": "Against measurements, this study's HSE06 values (r²SCAN's at metals) were off on average by 0.32 eV (28.4%) in 55 shifts of atoms at interfaces or defects (with the right sign in 50 of the 51 of 0.3 eV or more), 0.33 eV (12.1%) in 16 shifts between layers (with the right sign in 16 of the 16 of 0.3 eV or more) and 0.42 eV (42% of a typical shift of 1 eV) in 38 lines counted from another element's or from a metal's Fermi level. Our marks are 25% with nine right signs in ten for each of the first two groups, and 0.5 eV for the third. By those, the first misses. Without GeO₂'s values, whose miss led us to change Ge's PAW file, the first group was 0.29 eV (26.6%) off, and the first misses. 49 more measured values have no calculated one. A measured peak's assignment to a bonding is itself often inferred, and some were measured on another shell, as Ga's and Ge's 3d. Of the shifts in the first two groups, O's 12 were 0.50 eV (32.1%) off. As a test of the frozen core, HSE06's shifts between gas molecules were set against all-electron ΔSCF in PySCF: S 2p was, on average over 2 shifts, 0.52 eV (7%) too large; Al 2p was, on average over 2 shifts, 0.15 eV (12%) off; Zn 2p was, on average over 2 shifts, 0.07 eV (5%) too small; O 1s was, on average over 15 shifts, 0.02 eV (1%) off. In r²SCAN, a cell of twice the area moved six shifts in three clean stacks by up to 0.04 eV (4% of a shift of 1 eV), and a 4 × 4 mesh of k-points by up to 0.01. A shift between two layers includes this model's interface dipole. Its error can only be judged from the band offsets, which have the functional's own error too. Over this study's defects the size checks average 0.02, 0.03 and 0.07 eV at charges 0, ±1 and ±2 (about 9, 3 and 6% of the initial-state changes), though far-reaching forms have none. At ±3 and ±4, where few have one, the correction for the defect's images averages 0.4 eV (25%). No higher charge has one, so those are the least sure. ", "notes": ["With the defect in charge +6, the passivant has left the vacancy's neighbours, and bonds only to O115, O228 and O222; Al168 lies 1.5 Å from its own site in the clean stack; 35 bonds beyond the defect's own atoms have formed or broken, so the changes include a rearrangement of the stack; the far atoms' levels scatter by up to 0.15 eV about the model of its charge (15% of a shift of 1 eV), so the correction and line-up that all its values share are less sure. ", "With the defect in charge 0, 4 bonds beyond the defect's own atoms have formed or broken, so the changes include a rearrangement of the stack."], "conventions": "A shift is positive where the binding energy is higher, and counts from a layer's mean line in the clean stack: Al 2p and O 1s from that of the amorphous Al₂O₃ and Zn 2p and O 1s from that of the amorphous InGaZn₄O₇. A mean line is that of the layer's regular inner atoms, with their mean initial state and the mean screening of up to three of them. A shift's initial-state part is that of the core's Kohn–Sham level in the ground state, and its final-state part is the rest, which comes from how the hole is screened. Where both layers have an element, each atom's shift counts from the layer in which it lies. No shift between the two layers is given, since this model's interface dipole is probably far from a real stack's. Each binding energy is calculated as a difference from the same line in a gas, and put on an absolute scale by the measured S 2p₃/₂ at 170.2 eV in H₂S (as given in Jolly, Lawrence Berkeley Laboratory report LBL-2565, 1974), Al 2p at 79.33 eV in Al(C₅H₇O₂)₃ (as given in Schaaf, Lawrence Berkeley Laboratory preprint LBL-4176, 1975, on an old scale that is probably about 0.2 eV low), Zn 2p₃/₂ at 1029.1 eV in Zn (as given in J. Chem. Phys., 68, 696, 1978) and O 1s at 539.9 eV in H₂O (as given in Huang, J. Chem. Theory Comput., 20, 7990, 2024). A shift uses no measured value. The valence edge of amorphous InGaZn₄O₇ is its bulk's, at the layer's middle in the clean stack, in each functional's own bands, and a crystal's includes spin–orbit coupling. Its distance from this cell's last filled level is our DFT code's, with r²SCAN's for PBEsol. A measurement from the Fermi level is higher by that level's height over the edge. An IAO charge is an atom's charge in our DFT code's intrinsic atomic orbitals, in HSE06, without the hole. Atoms keep their numbers in the clean stack. A depth counts from the plane that divides two layers, which an interface's own atoms can lie on either side of. Interface 1 is amorphous InGaZn₄O₇ under amorphous Al₂O₃. Interface 2 is amorphous InGaZn₄O₇ over amorphous Al₂O₃. Added atoms follow the last. A change is an atom's binding energy with the defect, less its own in the clean stack. Places in Å count from the defect's centre, with z across the layers. In the model of the images the defect is three Gaussian charges of either sign, at that centre and 4 Å above and below it, which add up to its own and are fitted to the far atoms' levels.", "mean_lines_of_the_clean_stack": [{"line": "Zn 2p", "layer": "amorphous InGaZn₄O₇", "inner_atoms": 23, "of_which_a_hole_counts_in_the_mean": 3, "shift_eV": "the zero", "Zn 2p₃/₂ binding energy from the valence edge of amorphous InGaZn₄O₇, eV": {"HSE06": 1019.21, "r²SCAN": 1019.88, "PBEsol": 1019.96}, "standard_deviation_of_their_initial_state_shifts_in_PBEsol_eV": 0.23, "slope_of_the_layer's_initial_state_shifts_along_z_in_PBEsol_eV_per_nm": -0.35, "part of the line that is screening by the other layers, in the continuum model, eV": 0.03}, {"line": "O 1s", "layer": "amorphous InGaZn₄O₇", "inner_atoms": 42, "of_which_a_hole_counts_in_the_mean": 3, "shift_eV": "the zero", "O 1s binding energy from the valence edge of amorphous InGaZn₄O₇, eV": {"HSE06": 527.95, "r²SCAN": 528.76, "PBEsol": 529.07}, "standard_deviation_of_their_initial_state_shifts_in_PBEsol_eV": 0.35, "slope_of_the_layer's_initial_state_shifts_along_z_in_PBEsol_eV_per_nm": -0.35, "part of the line that is screening by the other layers, in the continuum model, eV": 0.03}, {"line": "Al 2p", "layer": "amorphous Al₂O₃", "inner_atoms": 26, "of_which_a_hole_counts_in_the_mean": 3, "shift_eV": "the zero", "Al 2p binding energy on a scale that puts the mean O 1s line of the amorphous Al₂O₃ at 531 eV, eV": {"HSE06": 74.61, "r²SCAN": 74.56, "PBEsol": 74.47}, "standard_deviation_of_their_initial_state_shifts_in_PBEsol_eV": 0.28, "slope_of_the_layer's_initial_state_shifts_along_z_in_PBEsol_eV_per_nm": 0.39, "part of the line that is screening by the other layers, in the continuum model, eV": -0.05}, {"line": "O 1s", "layer": "amorphous Al₂O₃", "inner_atoms": 34, "of_which_a_hole_counts_in_the_mean": 3, "shift_eV": "the zero", "standard_deviation_of_their_initial_state_shifts_in_PBEsol_eV": 0.35, "slope_of_the_layer's_initial_state_shifts_along_z_in_PBEsol_eV_per_nm": 0.39, "part of the line that is screening by the other layers, in the continuum model, eV": -0.05}], "the_same_atoms_in_the_clean_stack": [{"atom": "Al168", "place": "2.0 Å into the amorphous Al₂O₃ from interface 1", "bonds_angstrom": {"O228": 1.799, "O70": 1.85, "O252": 1.865, "O215": 1.88, "O222": 2.016}, "iao_charge": 1.29, "Al 2p shift, eV": {"HSE06": 0.01, "r²SCAN": -0.03, "PBEsol": -0.02}, "parts_of_PBEsol's_shift_eV": {"initial_state": 0.08, "final_state": -0.1}}, {"atom": "Zn52", "place": "1.3 Å into the amorphous InGaZn₄O₇ from interface 1", "bonds_angstrom": {"O123": 1.932, "O118": 1.979, "O259": 2.004, "O215": 2.008}, "iao_charge": 1.5, "Zn 2p shift, eV": {"HSE06": 0.24, "r²SCAN": 0.25, "PBEsol": 0.28}, "parts_of_PBEsol's_shift_eV": {"initial_state": 0.17, "final_state": 0.11}}, {"atom": "O222", "place": "2.1 Å into the amorphous Al₂O₃ from interface 1", "bonds_angstrom": {"Al162": 1.762, "Al168": 2.016, "Al144": 2.018, "Zn34": 2.096}, "iao_charge": -0.95, "O 1s shift, eV": {"HSE06": -0.23, "r²SCAN": -0.23, "PBEsol": -0.21}, "parts_of_PBEsol's_shift_eV": {"initial_state": 0.12, "final_state": -0.33}}], "with_the_defect": [{"charge": "+6", "net_spin_moment_mu_B": 0, "Fermi levels at which our DFT code's HSE06 has it lowest of the charges that stayed at the defect, in eV over the valence edge of amorphous InGaZn₄O₇ where that layer comes nearest, in a gap of 2.47 eV": [0.0], "place": "0.9 Å into the amorphous Al₂O₃ from interface 1", "new_bonds_angstrom": {"Ga4–O81": 1.92, "Ga4–O114": 1.85, "Ga10–O138": 2.1, "Zn34–O143": 1.91, "Zn38–O77": 2.2, "Zn46–O76": 2.26, "Zn62–O219": 2.1, "O87–Al164": 1.82, "O87–Al192": 1.95, "O115–S274": 1.47, "O142–Al166": 1.84, "Al168–O209": 2.01, "Al168–O232": 1.92, "Al180–O257": 2.18, "Al181–O246": 1.94, "Al188–O211": 1.83, "O222–S274": 1.59, "O228–S274": 1.51}, "broken_bonds_angstrom": {"Ga4–O115": 2.76, "Ga9–O104": 3.0, "In22–O96": 2.89, "Zn24–O255": 2.88, "Zn34–O222": 2.8, "Zn34–O248": 2.65, "Zn38–O269": 3.89, "Zn45–O118": 2.64, "Zn62–O114": 2.79, "Zn63–O142": 3.66, "Zn64–O219": 3.46, "O87–Al166": 3.59, "O101–Al146": 2.59, "O115–Al181": 3.04, "O115–Al188": 3.65, "Al144–O228": 2.86, "Al149–O228": 2.96, "Al149–O257": 3.11, "Al158–O246": 2.51, "Al168–O222": 3.73}, "atoms_with_a_hole": [{"atom": "S274", "which": "added", "place": "0.9 Å into the amorphous Al₂O₃ from interface 1", "bonds_angstrom": {"O115": 1.466, "O228": 1.514, "O222": 1.593}, "bond_angles_degrees": [96, 105, 112], "iao_charge": 1.66, "S 2p₃/₂ binding energy on a scale that puts the mean O 1s line of the amorphous Al₂O₃ at 531 eV, eV": {"HSE06": 169.69, "r²SCAN": 169.35, "PBEsol": 168.91}}, {"atom": "Al168", "which": "3.0 Å from the defect's centre", "place": "3.1 Å into the amorphous Al₂O₃ from interface 1", "bonds_angstrom": {"O252": 1.753, "O70": 1.8, "O228": 1.824, "O232": 1.92, "O209": 2.012}, "iao_charge": 1.3, "Al 2p shift, eV": {"HSE06": 1.95, "r²SCAN": 1.9, "PBEsol": 1.81}, "parts_of_PBEsol's_shift_eV": {"initial_state": 1.98, "final_state": -0.17}, "change_eV": {"HSE06": 1.94, "r²SCAN": 1.93, "PBEsol": 1.83}, "parts_of_PBEsol's_change_eV": {"initial_state": 1.9, "final_state": -0.07}}, {"atom": "Zn52", "which": "3.0 Å from the defect's centre", "place": "1.6 Å into the amorphous InGaZn₄O₇ from interface 1", "bonds_angstrom": {"O118": 1.861, "O123": 1.862, "O259": 1.906}, "bond_angles_degrees": [107, 119, 131], "iao_charge": 1.47, "Zn 2p shift, eV": {"HSE06": 1.98, "r²SCAN": 1.92, "PBEsol": 1.85}, "parts_of_PBEsol's_shift_eV": {"initial_state": 2.06, "final_state": -0.21}, "change_eV": {"HSE06": 1.74, "r²SCAN": 1.67, "PBEsol": 1.58}, "parts_of_PBEsol's_change_eV": {"initial_state": 1.88, "final_state": -0.3}}, {"atom": "O222", "which": "bonded to the added S", "place": "1.7 Å into the amorphous Al₂O₃ from interface 1", "bonds_angstrom": {"S274": 1.593, "Al162": 1.83, "Al144": 2.129}, "bond_angles_degrees": [108, 114, 120], "iao_charge": -0.79, "O 1s shift, eV": {"HSE06": 3.41, "r²SCAN": 3.32, "PBEsol": 3.15}, "parts_of_PBEsol's_shift_eV": {"initial_state": 3.5, "final_state": -0.35}, "change_eV": {"HSE06": 3.64, "r²SCAN": 3.55, "PBEsol": 3.36}, "parts_of_PBEsol's_change_eV": {"initial_state": 3.38, "final_state": -0.02}}], "near_atoms_angstrom": {"S274": [0.0, 0.0, 0.0], "O115": [1.18, -0.86, 0.15], "O228": [0.07, 1.21, 0.91], "O222": [-1.16, -0.75, 0.79], "Zn34": [-2.13, -0.25, -1.78], "Al162": [-0.57, -1.83, 2.15], "O118": [1.91, 1.89, -1.22], "O248": [-0.22, -2.06, -2.14], "Zn52": [0.63, 1.49, -2.51], "O255": [-2.75, -0.6], "Al144": [-2.72, 0.65, 1.17], "Al168": [1.28, 1.71, 2.17], "O73": [0.77, -0.98, 3.05], "O252": [2.67, 0.65, 2.1], "Zn38": [3.27, 0.47, -1.16], "Ga4": [1.5, -2.71, -1.87], "O203": [-2.83, -1.92, -1.22]}, "PBEsol's initial-state changes of the near atoms' lines, with no hole, eV": {"O115 1s": 2.07, "O228 1s": 4.12, "O222 1s": 3.38, "Zn34 2p": 2.02, "Al162 2p": 2.05, "O118 1s": 1.45, "O248 1s": 1.06, "Zn52 2p": 1.88, "O255 1s": 1.58, "Al144 2p": 2.26, "Al168 2p": 1.9, "O73 1s": 2.12, "O252 1s": 1.7, "Zn38 2p": 1.21, "Ga4 2p": 1.04, "O203 1s": 1.72}}, {"charge": "0", "net_spin_moment_mu_B": 0, "Fermi levels at which our DFT code's HSE06 has it lowest of the charges that stayed at the defect, in eV over the valence edge of amorphous InGaZn₄O₇ where that layer comes nearest, in a gap of 2.47 eV": [1.3, 2.47], "place": "0.1 Å into the amorphous Al₂O₃ from interface 1", "new_bonds_angstrom": {"Ga4–O114": 2.17, "Ga4–S274": 2.31, "Zn34–O143": 2.15, "Zn34–S274": 2.24, "Zn52–S274": 2.26, "Al168–S274": 2.29}, "broken_bonds_angstrom": {"Zn34–O222": 2.68, "Zn34–O248": 2.67}, "atoms_with_a_hole": [{"atom": "S274", "which": "added", "place": "0.1 Å into the amorphous Al₂O₃ from interface 1", "bonds_angstrom": {"Zn34": 2.243, "Zn52": 2.257, "Al168": 2.287, "Ga4": 2.307}, "iao_charge": -0.65, "S 2p₃/₂ binding energy on a scale that puts the mean O 1s line of the amorphous Al₂O₃ at 531 eV, eV": {"HSE06": 161.99, "r²SCAN": 161.87, "PBEsol": 161.94}}, {"atom": "Al168", "which": "bonded to the added S", "place": "2.2 Å into the amorphous Al₂O₃ from interface 1", "bonds_angstrom": {"O228": 1.79, "O70": 1.852, "O252": 1.874, "O222": 1.955, "S274": 2.287}, "iao_charge": 1.2, "Al 2p shift, eV": {"HSE06": -0.33, "r²SCAN": -0.37, "PBEsol": -0.35}, "parts_of_PBEsol's_shift_eV": {"initial_state": -0.06, "final_state": -0.29}, "change_eV": {"HSE06": -0.34, "r²SCAN": -0.34, "PBEsol": -0.33}, "parts_of_PBEsol's_change_eV": {"initial_state": -0.14, "final_state": -0.19}}, {"atom": "Zn52", "which": "bonded to the added S", "place": "1.6 Å into the amorphous InGaZn₄O₇ from interface 1", "bonds_angstrom": {"O123": 1.921, "O259": 2.038, "O118": 2.04, "S274": 2.257}, "iao_charge": 1.46, "Zn 2p shift, eV": {"HSE06": 0.26, "r²SCAN": 0.29, "PBEsol": 0.32}, "parts_of_PBEsol's_shift_eV": {"initial_state": 0.5, "final_state": -0.18}, "change_eV": {"HSE06": 0.03, "r²SCAN": 0.04, "PBEsol": 0.04}, "parts_of_PBEsol's_change_eV": {"initial_state": 0.33, "final_state": -0.29}}, {"atom": "O222", "which": "2.8 Å from the defect's centre", "place": "2.2 Å into the amorphous Al₂O₃ from interface 1", "bonds_angstrom": {"Al162": 1.739, "Al144": 1.93, "Al168": 1.955}, "bond_angles_degrees": [95, 126, 131], "iao_charge": -0.91, "O 1s shift, eV": {"HSE06": -0.76, "r²SCAN": -0.77, "PBEsol": -0.73}, "parts_of_PBEsol's_shift_eV": {"initial_state": -0.44, "final_state": -0.29}, "change_eV": {"HSE06": -0.54, "r²SCAN": -0.53, "PBEsol": -0.51}, "parts_of_PBEsol's_change_eV": {"initial_state": -0.56, "final_state": 0.05}}], "near_atoms_angstrom": {"S274": [0.0, 0.0, 0.0], "Zn34": [-2.09, -0.64, -0.49], "Zn52": [0.39, 1.41], "Al168": [-0.41, 0.83, 2.09], "Ga4": [0.94, -2.1, -0.13], "O222": [-1.65, -0.68, 2.15], "O248": [-0.54, -2.67, -1.25], "O118": [1.84, 2.34, -0.63], "O259": [0.44, -0.16, -3.02], "O77": [2.25, -1.62, -1.37], "O252": [1.15, 0.2, 2.91], "O115": [1.66, -2.14, 1.66], "O228": [-1.94, 1.73, 1.85], "O70": [0.53, 2.42, 2.05], "Ga5": [-0.75, -1.58, -2.81], "O123": [-1.25, 2.2, -2.33], "O255": [-3.58, 0.43, 0.11]}, "PBEsol's initial-state changes of the near atoms' lines, with no hole, eV": {"Zn34 2p": 0.22, "Zn52 2p": 0.33, "Al168 2p": -0.14, "Ga4 2p": -0.07, "O222 1s": -0.56, "O248 1s": -0.5, "O118 1s": 0.02, "O259 1s": -0.03, "O77 1s": -0.17, "O252 1s": -0.03, "O115 1s": -0.38, "O228 1s": -0.21, "O70 1s": -0.07, "Ga5 2p": 0.01, "O123 1s": 0.02, "O255 1s": -0.08}}], "agreement_of_the_functionals_on_the_changes": {"margin": 0.1, "all methods": {"on_each_atom's_sign": {"agree": 5, "disagree": 0, "too_close_to_tell": 1}, "on_each_pair's_order": {"agree": 15, "disagree": 0}}, "r²SCAN against HSE06": {"on_each_atom's_sign": {"agree": 5, "disagree": 0, "too_close_to_tell": 1}, "on_each_pair's_order": {"agree": 15, "disagree": 0}, "mean_difference": -0.025, "mean_absolute_difference_as_percent_of_the_mean_size": 2.3, "mean_absolute_difference_in_changes_between_atoms_as_percent_of_their_mean_size": 2.5}, "PBEsol against HSE06": {"on_each_atom's_sign": {"agree": 5, "disagree": 0, "too_close_to_tell": 1}, "on_each_pair's_order": {"agree": 15, "disagree": 0}, "mean_difference": -0.0833, "mean_absolute_difference_as_percent_of_the_mean_size": 7.3, "mean_absolute_difference_in_changes_between_atoms_as_percent_of_their_mean_size": 7.4}}, "median minutes for one hole on 32 CPUs, with each functional starting from the last one's orbitals": {"PBEsol": 7.3, "r²SCAN": 5.7, "HSE06": 56.0}, "run_times": ["single points of the ground state in VASP, in PBEsol, then r²SCAN, then HSE06, 3 runs (273 atoms): 3,369 to 5,150 s each on 32 vCPUs (AMD EPYC, Intel Xeon).", "single points with a core hole in VASP, in PBEsol, then r²SCAN, then HSE06, 23 runs (273 atoms): 3,255 to 10,407 s each on 32 vCPUs (AMD EPYC, Intel Xeon)."]}